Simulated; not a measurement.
{"formula": "Ba3Ga3NbSi2O14", "space_group": "P321", "property": "second-order optical susceptibility", "method": {"name": "r²SCAN perturbation theory to third order, for the electrons at low frequency with the ions held", "program": "The DFT code, with our own scripts for the figures over directions", "known_error": "In our tests on 17 crystals with gaps over 1.5 eV in r²SCAN, a main entry was typically 15% from the one measured with infrared light and at worst 3 times it, in NaNO₂, and small entries were far rougher."}, "notes": ["The response has local fields but no excitons, and keeps r²SCAN's own gap, which is about 4.1 eV on its k-mesh, though a mesh can miss the band edges.", "d is half of χ⁽²⁾, in Voigt's notation with x along a and z along c. Symmetry, and Kleinman's at low frequency, gives the entries that aren't listed, and all change sign in the inverted crystal.", "A powder's d is Kurtz and Perry's root mean square over orientations, which ignores phase matching. The largest d is a size, without its sign.", "Miller's ratio is the powder's d over the cube of the mean linear susceptibility.", "The remaining notes are on the crystal's structure and ground state.", "In a wide-gap oxide of Ti, V, Nb, Ta, Mo or W, the gap in r²SCAN is typically 0 to 15% below the measured edge of absorption, by our tests."], "structure": {"cell": {"a": 8.537, "c": 5.2}, "sites": [["Ba", "3e", 0.4305, 0, 0], ["Ga", "3f", 0.7438, 0, 0.5], ["Nb", "1a", 0, 0, 0], ["Si", "2d", "1/3", "2/3", 0.4805], ["O", "2d", "1/3", "2/3", 0.7872], ["O", "6g", 0.1096, 0.8925, 0.7737], ["O", "6g", 0.1758, 0.701, 0.3549]], "relaxed_in": "r²SCAN", "starting_structure": "a calculated one from the Materials Project"}, "values": {"powder_d_pm_per_V": 0.89, "largest_d_with_pump_and_harmonic_polarised_alike_pm_per_V": 1.29, "light_polarised_for_that_d": "along a", "d_pm_per_V": {"d11": -1.29}, "refractive_indices_for_light_polarised": {"across c": 1.82, "along c": 1.876}, "miller_ratio_pm_per_V": 0.066}, "ground_state": {"method": "r²SCAN", "program": "dft", "energy_above_hull_meV_per_atom": 0, "magnetic_order": "none"}, "run_times": {"this_property": ["r²SCAN DFPT Raman tensors and χ⁽²⁾ with their ground state (23 atoms, 12 k-points, 36-point k-mesh for the density and further k-points of its own for the field's response): 1.9 min on 16 vCPUs (AMD EPYC)."]}}